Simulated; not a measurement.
{"formula": "YB2C2", "space_group": "P4/mbm", "property": "Bader charges", "method": {"name": "r²SCAN, with Bader's analysis of the density", "program": "our DFT code", "known_error": "In our tests on over 100 crystals, our DFT code's and VASP's mean charges of an element differed by 0.01 e in the median, and by about 0.3 e at most, in perchlorates, where our DFT code's match a calculation with all the electrons."}, "notes": ["A Bader charge is not an oxidation state: in a salt it's usually smaller, and in an alloy it also counts how the atoms share the space.", "Our own script averages the atoms' charges, and gives any maximum of the density on a bond between two like atoms of a non-metal or metalloid to those atoms.", "Electrons between the atoms, as in an electride, count as an atom's unless the density has a maximum there."], "values": {"mean_charges_e": {"Y": 1.85, "B": 1.72, "C": -2.65}, "mean_basin_volumes_Å3": {"Y": 13.5, "B": 3.6, "C": 15.1}}, "structure": {"cell": {"a": 5.336, "c": 3.578}, "sites": [["Y", "2a", 0, 0, 0], ["B", "4h", 0.1366, 0.6366, 0.5], ["C", "4h", 0.338, 0.838, 0.5]], "relaxed_in": "r²SCAN", "starting_structure": "a calculated one from the Materials Project"}, "ground_state": {"method": "r²SCAN", "program": "our DFT code", "energy_above_hull_meV_per_atom": 0, "magnetic_order": "none"}, "run_times": {"this_property": ["Our DFT code, r²SCAN single point with Bader charges (10 atoms, 882 k-points): 12 s on 4 vCPUs (AMD EPYC)."]}}